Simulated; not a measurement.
{"formula": "Cs2LiTaSe4", "space_group": "Fddd", "property": "electric field gradients and quadrupole couplings", "method": {"name": "r²SCAN+rVV10", "program": "dft", "known_error": "In our tests on 74 crystals, 83 quadrupole couplings of various elements lay typically 10% from the measured ones, and within 25% four times in five, though small ones can be far off."}, "notes": ["The gradients are for atoms at rest. Vzz is the tensor's principal value of largest size. A coupling is the size of eQVzz/h, for the isotope's tabulated quadrupole moment Q (Stone, IAEA, INDC(NDS)-0833, 2021).", "Spin–orbit coupling is left out, which can move the gradients at and beside Ta. In our tests it moved some heavy elements' by next to nothing, and Bi's in Bi₂Se₃ by over half.", "The remaining notes are on the crystal's structure and ground state.", "The gap in r²SCAN+rVV10 is typically 20 to 30% too narrow, by our tests."], "caution": "Some of these results are doubtful; see the notes after them.", "values": {"sites": {"Cs": {"Vzz_1e21_V_per_m2": 2.66, "asymmetry": 0.04, "isotope": "133Cs", "quadrupole_coupling_size_MHz": 0.22, "highest_NQR_line_MHz": 0.047}, "Li": {"Vzz_1e21_V_per_m2": -0.047, "asymmetry": 0.35, "Vzz_axis": "along a", "isotope": "7Li", "quadrupole_coupling_size_MHz": 0.045, "highest_NQR_line_MHz": 0.023}, "Ta": {"Vzz_1e21_V_per_m2": -3.51, "asymmetry": 0.85, "isotope": "181Ta", "quadrupole_coupling_size_MHz": 269, "highest_NQR_line_MHz": 53.2}, "Se": {"Vzz_1e21_V_per_m2": 1.42, "asymmetry": 0.42}}}, "structure": {"origin_choice": 2, "cell": {"a": 6.191, "b": 14.161, "c": 25.231}, "sites": [["Cs", "16g", 0.125, 0.125, 0.4465], ["Li", "8a", 0.125, 0.125, 0.125], ["Ta", "8b", 0.125, 0.125, 0.625], ["Se", "32h", 0.1041, 0.2785, 0.9292]], "relaxed_in": "r²SCAN+rVV10", "starting_structure": "a calculated one, made by putting other elements into a structure from the Materials Project or the Crystallography Open Database and relaxing it with the learned potential PET-OMat"}, "ground_state": {"method": "r²SCAN+rVV10", "program": "dft", "energy_above_hull_meV_per_atom": 0, "magnetic_order": "none"}, "notes_on_the_results": {"notes": ["Where the asymmetry is near 1, Vzz's sign and axis say little."]}, "run_times": {"this_property": ["r²SCAN+rVV10 single point with electric field gradients (16 atoms, 80 k-points): 15 s on 16 vCPUs (Intel Xeon)."]}}